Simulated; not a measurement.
{"formula": "C12H12N2O3S", "space_group": "P-1", "property": "orbital make-up of the electronic states", "method": {"name": "r²SCAN+rVV10, with Löwdin's projections of the states", "program": "our DFT code", "known_error": "In our tests on 61 crystals, our DFT code and VASP agreed within 0.05 eV on a centre and 1 point on a share nine times in ten, but another choice of orbitals often changes a share by 10 to 60% of itself, and typically moves a centre by 0.1 eV, or by 0.3 for an early metal's d and 0.7 for a metal's p."}, "notes": ["Our DFT code projects the states on free atoms' orbitals, made orthogonal by Löwdin's method, and our own script averages over energy, so counts and shares are approximate.", "A shell's centre is the mean energy of the middle 80% of its filled states, over all its element's atoms, and its marks are the means around their 10% and 90% points. Its count includes its share of the bonds, so a formally empty shell has one too.", "Energies are from the valence-band top, and states are counted down to −12 eV. A shell may have gaps between its marks, so its centre is a mean and needn't be a level. Weight in a distant band can pull a mark far out, and the centre too.", "The shares of the highest filled and the lowest empty state are means over any states that are degenerate with them. Those within 0.3 eV can differ, since a flatter band nearby can outweigh that state.", "The rest of the states lies in shells that aren't named, such as most elements' outer s, or in no orbital, as between the atoms."], "caution": "Some of these results are doubtful; see the notes after them.", "structure": {"cell": {"a": 7.896, "b": 8.135, "c": 10.359, "alpha": 107.66, "beta": 97.01, "gamma": 111.16}, "sites": [["C", "2i", 0.0217, 0.25, 0.3525], ["C", "2i", 0.0632, 0.9199, 0.7803], ["C", "2i", 0.1105, 0.7962, 0.4448], ["C", "2i", 0.1183, 0.7439, 0.5611], ["C", "2i", 0.1537, 0.1853, 0.9488], ["C", "2i", 0.2433, 0.0889, 0.9917], ["C", "2i", 0.2444, 0.7992, 0.3694], ["C", "2i", 0.2664, 0.5397, 0.9419], ["C", "2i", 0.26, 0.6902, 0.5994], ["C", "2i", 0.3746, 0.1284, 0.1221], ["C", "2i", 0.3862, 0.7492, 0.4119], ["C", "2i", 0.395, 0.6929, 0.5256], ["H", "2i", -0.0018, 0.8328, 0.4106], ["H", "2i", 0.0704, 0.3773, 0.3266], ["H", "2i", 0.1426, 0.2447, 0.4113], ["H", "2i", 0.1748, 0.4716, 0.8357], ["H", "2i", 0.2363, 0.8376, 0.2784], ["H", "2i", 0.272, 0.681, 0.9909], ["H", "2i", 0.2641, 0.6454, 0.6877], ["H", "2i", 0.3076, 0.0367, 0.1763], ["H", "2i", 0.407, 0.5481, 0.9405], ["H", "2i", 0.4178, 0.276, 0.1908], ["H", "2i", 0.4994, 0.1073, 0.1029], ["H", "2i", 0.5057, 0.6523, 0.5548], ["O", "2i", 0.1849, 0.917, 0.8837], ["O", "2i", 0.364, 0.3174, 0.64], ["O", "2i", 0.4615, 0.167, 0.7499], ["N", "2i", 0.0388, 0.0746, 0.8131], ["N", "2i", 0.4702, 0.2447, 0.665], ["S", "2i", 0.1663, 0.4067, 0.0466]], "relaxed_in": "r²SCAN+rVV10", "starting_structure": "a measured one from the Crystallography Open Database"}, "values": {"filled_shells": {"C 2p": {"electrons_per_atom": 2.8, "centre_eV": -5.49, "lower_mark_eV": -9.7, "upper_mark_eV": -1.8}, "H 1s": {"electrons_per_atom": 0.7, "centre_eV": -5.89, "lower_mark_eV": -10.0, "upper_mark_eV": -3.6}, "O 2p": {"electrons_per_atom": 4.3, "centre_eV": -4.93, "lower_mark_eV": -9.6, "upper_mark_eV": -2.2}, "N 2p": {"electrons_per_atom": 2.7, "centre_eV": -5.69, "lower_mark_eV": -9.4, "upper_mark_eV": -2.1}, "S 3p": {"electrons_per_atom": 3.9, "centre_eV": -2.57, "lower_mark_eV": -6.2, "upper_mark_eV": -0.1}}, "shares_within_0.3_eV_of_the_valence_band_top_percent": {"S 3p": 59, "C 2p": 31, "H 1s": 5, "O 2p": 2, "N 2p": 1, "the rest": 2}, "shares_within_0.3_eV_of_the_conduction_band_bottom_percent": {"O 2p": 41, "C 2p": 29, "N 2p": 26, "H 1s": 1, "the rest": 3}, "shares_of_the_highest_filled_state_percent": {"S 3p": 61, "C 2p": 30, "H 1s": 5, "O 2p": 2, "N 2p": 1, "the rest": 2}, "shares_of_the_lowest_empty_state_percent": {"O 2p": 42, "C 2p": 28, "N 2p": 26, "H 1s": 1, "the rest": 3}}, "ground_state": {"method": "r²SCAN+rVV10", "program": "our DFT code", "energy_above_hull_meV_per_atom": 322, "magnetic_order": "none"}, "notes_on_the_results": {"notes": ["What a shell has below the lowest energy that is counted, as in the 2s bands of N, O and F, is left out, so its count can be short. That limit may run through a band here, so the marks and centres of H 1s may depend on it.", "The remaining notes are on the crystal's structure and ground state.", "Its volume ends 8% smaller than in the measured structure from which it began. The calculation leaves out thermal and zero-point expansion.", "In our tests on crystals of molecules, so narrow a gap in r²SCAN+rVV10 was typically 25 to 40% narrower than HSE06's, which may itself be too narrow."]}, "run_times": {"this_property": ["Our DFT code, r²SCAN+rVV10 single point with density of states (60 atoms, 48 k-points, 384-point k-mesh for the density of states): 3.3 min on 16 vCPUs (Intel Xeon)."]}}